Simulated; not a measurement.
{"formula": "Ca2CdIrO6", "space_group": "R-3", "property": "magnetic ground state among collinear orders", "method": {"name": "r²SCAN", "program": "dft", "known_error": "On insulators without a U in our tests, it told rightly whether a magnet has a net moment or is an antiferromagnet in 124 of 135, missed measured ordered moments by 0.4 μB on average, and gave an order to 9 of 22 that really have none. Its competing phases and elements may have used any of our builds. Put on one zero, their energies agreed within 0.13 meV per atom in nine of ten, but about one magnetic run in fifty ended in another state."}, "notes": ["The moments are spins alone, and a site's is that within a sphere whose radius is about 0.4 of its atom's shortest bond. That holds only a third to three quarters of a 4d or 5d ion's spin.", "The values with spin–orbit coupling rest on a further run, with no atom moved and the spins started along c. All the others leave it out.", "With spin–orbit coupling a gap in r²SCAN is usually too narrow, so it needn't be nearer the real one than the gap without.", "The magnetic orders were compared without spin–orbit coupling, which is strong on Ir, and can change which is lowest."], "caution": "Some of these results are doubtful; see the notes after them.", "values": {"magnetic_order": "antiferromagnetic", "net_moment_μB_per_formula_unit": 0.0, "site_moments_μB": {"Ir": [1.16, -1.16], "O": [0.16, -0.16]}, "with_spin_orbit": {"sizes_of_spin_moments_μB": {"Ir": 1.09, "O": 0.15}}, "without_it_on_the_same_k_points": {"sizes_of_spin_moments_μB": {"Ir": 1.16, "O": 0.16}}, "list_of_orders": [{"order": "the ground state's order (spins opposed in 2/3 of the Ir–Ir pairs at 5.59 Å)", "energy_meV_per_magnetic_atom": -26}, {"order": "spins opposed in all of the Ir–Ir pairs at 5.59 Å", "energy_meV_per_magnetic_atom": -22}, {"order": "spins opposed in 1/3 of the Ir–Ir pairs at 5.59 Å", "energy_meV_per_magnetic_atom": -20}, {"order": "parallel spins", "energy_meV_per_magnetic_atom": 0}]}, "structure": {"cell": {"a": 5.752, "c": 13.482}, "sites": [["Ca", "6c", 0, 0, 0.2683], ["Cd", "3a", 0, 0, 0], ["Ir", "3b", 0, 0, 0.5], ["O", "18f", 0.0413, 0.2908, 0.5832]], "relaxed_in": "r²SCAN", "starting_structure": "a calculated one, made by putting other elements into a structure from the Materials Project or the Crystallography Open Database and relaxing it with the learned potential PET-OMat"}, "ground_state": {"method": "r²SCAN", "program": "dft", "energy_above_hull_meV_per_atom": 31}, "notes_on_the_results": {"notes": ["By their coarse meshes of k-points, the list's energies can be several meV off.", "The magnetic order is undecided, since the states that were compared may fill their orbitals differently. The values are for the one that ends lowest. Spins are opposed in 2/3 of the Ir–Ir pairs at 5.59 Å and in 2/3 at 5.75 Å. The spins form alternating (012) layers, 4.0 Å apart.", "This is the lowest state found from five collinear starts. The list's distances and energies, per Ir, are from rougher runs with fewer k-points, on the structure relaxed from parallel spins. With the two compared states relaxed and with the full k-points, this state lies 26 meV per Ir below parallel spins. The list leaves out the state without moments, which lies at +601.", "This order drops a symmetry axis through the Ir ions, whose partly filled d level can then take a filling of its orbitals that parallel spins may have missed. So its difference from parallel spins may not be a coupling of the spins, and the order is in doubt.", "Without a U, the gap in r²SCAN of a compound with moments on an open d shell can be several times too narrow."]}}